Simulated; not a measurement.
{"formula": "MgZn3S4", "space_group": "P-43m", "property": "Raman spectrum", "method": {"name": "harmonic modes at Γ, from force constants, Born charges and Raman tensors by perturbation theory in r²SCAN, with Placzek's formula for a powder's areas at 532 nm and 300 K, off resonance", "program": "The DFT code, with our own scripts for the modes, their symmetries and their areas", "known_error": "In our tests on 40 insulators, half of 110 measured Raman lines were met within 1.4%, and nine in ten within 7%; the line of largest area was the one that is measured strongest in 8 of 10 crystals (whose spectra we took from memory), and no efficiency was set against a measured one."}, "notes": ["Strongest means of largest area. Widths aren't calculated, and a narrow line may stand taller.", "Only a few kinds of bond are examined in naming a mode's motion, so it may also stretch others.", "The remaining notes are on the crystal's structure and ground state.", "The gap in r²SCAN is typically 20 to 30% too narrow, by our tests."], "caution": "Some of these results are doubtful; see the notes after them.", "values": {"lines_allowed_by_symmetry": 6, "strongest_line_cm-1": 108, "strongest_line_percent_of_area": 55, "strongest_line_efficiency_1e-9_per_cm_per_sr": 28, "total_efficiency_1e-9_per_cm_per_sr": 51, "lines": [{"frequency_cm-1": 108, "symmetry": "T2", "area_percent_of_strongest": 100, "kinetic_energy_and_motion": "Zn 50%, S 29%, Mg 21%"}, {"frequency_cm-1": 230, "symmetry": "T2", "area_percent_of_strongest": 52, "kinetic_energy_and_motion": "Zn 69%, S 20%"}, {"frequency_cm-1": 278, "symmetry": "T2", "area_percent_of_strongest": 4, "kinetic_energy_and_motion": "S 71%, Zn 25%; stretches Zn–S"}, {"frequency_cm-1": 316, "symmetry": "E", "area_percent_of_strongest": 22, "kinetic_energy_and_motion": "S 100%; stretches Zn–S"}, {"frequency_cm-1": 318, "symmetry": "A1", "area_percent_of_strongest": 5, "kinetic_energy_and_motion": "S 100%"}, {"frequency_cm-1": 365, "symmetry": "T2", "area_percent_of_strongest": "<1", "kinetic_energy_and_motion": "Mg 56%, S 44%; stretches Mg–S"}], "optical_modes_by_where_symmetry_allows_them": {"Raman": "A1 + E", "Raman and infrared": "4T2", "neither Raman nor infrared": "2T1"}, "mean_electronic_permittivity": 4.97}, "structure": {"cell": {"a": 5.458}, "sites": [["Mg", "1a", 0, 0, 0], ["Zn", "3c", 0, 0.5, 0.5], ["S", "4e", 0.2562, 0.2562, 0.2562]], "relaxed_in": "r²SCAN", "starting_structure": "a calculated one from the Materials Project"}, "ground_state": {"method": "r²SCAN", "program": "dft", "energy_above_hull_meV_per_atom": 19, "magnetic_order": "none"}, "notes_on_the_results": {"notes": ["With a least direct gap of only 2.94 eV in r²SCAN, the Raman strengths are rough, and in our test a gap of 1.2 eV gave ZnO the wrong strongest line. They grow fast as a gap narrows, so any error in the gap shows in them, and a laser of 2.33 eV that is near the real gap, or above it, gives other strengths, by resonance.", "Polar modes are given at their transverse frequencies, with only the Raman area that is scattered within about 15 cm⁻¹ of those. Their longitudinal and oblique waves scatter at other frequencies, up to 396 cm⁻¹, and are left out of the lines, the total and the shares.", "A separate calculation of its harmonic spectrum, by frozen waves, found no imaginary mode at its own wavevectors."]}, "run_times": {"this_property": ["r²SCAN DFPT Γ-point phonons, permittivity and Born charges with their ground state (8 atoms, 5×5×5 k-mesh, further k-points of its own for the field's response): 27 s on 16 vCPUs (Intel Xeon).", "r²SCAN DFPT Raman tensors and χ⁽²⁾ with their ground state (8 atoms, 5×5×5 k-mesh, further k-points of its own for the field's response): 27 s on 16 vCPUs (AMD EPYC).", "Together these used 14 vCPU-minutes."]}}